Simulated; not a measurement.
{"formula": "Ca2Au9Zn2Sn", "space_group": "C222", "property": "electric field gradients and quadrupole couplings", "method": {"name": "r²SCAN", "program": "dft", "known_error": "These runs use's own PAW data, which differ from the ground state's."}, "notes": ["The gradients are for atoms at rest. Vzz is the tensor's principal value of largest size. A coupling is the size of eQVzz/h, for the isotope's tabulated quadrupole moment Q (Stone, IAEA, INDC(NDS)-0833, 2021). A site's number counts its element's sites in the structure's order.", "Spin–orbit coupling is left out, which can move the gradients at and beside Au and Sn. In our tests it moved some heavy elements' by next to nothing, and Bi's in Bi₂Se₃ by over half."], "caution": "Some of these results are doubtful; see the notes after them.", "structure": {"cell": {"a": 5.371, "b": 10.027, "c": 10.016}, "sites": [["Ca", "4k", 0.25, 0.25, 0.243], ["Au", "2a", 0, 0, 0], ["Au", "4k", 0.25, 0.25, 0.5478], ["Au", "4k", 0.25, 0.25, 0.9443], ["Au", "8l", 0.2492, 0.0519, 0.7499], ["Zn", "2b", 0, 0.5, 0], ["Zn", "2d", 0, 0, 0.5], ["Sn", "2c", 0.5, 0, 0.5]], "relaxed_in": "r²SCAN", "starting_structure": "a calculated one, made by putting other elements into a structure from the Materials Project or the Crystallography Open Database and relaxing it with the learned potential PET-OMat"}, "values": {"sites": {"Ca": {"Vzz_1e21_V_per_m2": 0.32, "asymmetry": 0.06, "isotope": "43Ca", "quadrupole_coupling_size_MHz": 0.315, "highest_NQR_line_MHz": 0.067}, "Au1": {"Vzz_1e21_V_per_m2": 2.21, "asymmetry": 0.36, "Vzz_axis": "along a (towards a neighbouring Zn)", "isotope": "197Au", "quadrupole_coupling_size_MHz": 29.3, "highest_NQR_line_MHz": 14.9}, "Au2": {"Vzz_1e21_V_per_m2": -11.2, "asymmetry": 0.9, "Vzz_axis": "at 84° to its shortest bond (to Au)", "isotope": "197Au", "quadrupole_coupling_size_MHz": 149, "highest_NQR_line_MHz": 83.9}, "Au3": {"Vzz_1e21_V_per_m2": -14.1, "asymmetry": 0.81, "Vzz_axis": "towards a neighbouring Au", "isotope": "197Au", "quadrupole_coupling_size_MHz": 186, "highest_NQR_line_MHz": 103}, "Au4": {"Vzz_1e21_V_per_m2": 12.5, "asymmetry": 0.3, "Vzz_axis": "along b (towards a neighbouring Ca)", "isotope": "197Au", "quadrupole_coupling_size_MHz": 165, "highest_NQR_line_MHz": 83.9}, "Zn1": {"Vzz_1e21_V_per_m2": -2.76, "asymmetry": 0.26, "isotope": "67Zn", "quadrupole_coupling_size_MHz": 8.14, "highest_NQR_line_MHz": 2.41}, "Zn2": {"Vzz_1e21_V_per_m2": null}, "Sn": {"Vzz_1e21_V_per_m2": -5.44, "asymmetry": 0.21}}}, "ground_state": {"method": "r²SCAN", "program": "dft", "energy_above_hull_meV_per_atom": 33, "magnetic_order": "none"}, "notes_on_the_results": {"notes": ["In 10²¹ V/m², Vzz comes out as +0.13 (asymmetry 0.60) at Zn2. That isn't given as a value, since it changes much with the k-points.", "At Au1, a coarser mesh of k-points changes the gradient by 19%.", "By Löwdin's projections in the DFT code, Au2's d orbitals hold 9.72 electrons, and dxy + dx²−y² − (dxz + dyz)/2 − dz² is −0.01, with z along the axis of Vzz; Au3's d orbitals hold 9.76 electrons, and dxy + dx²−y² − (dxz + dyz)/2 − dz² is +0.01, with z along the axis of Vzz; Au4's d orbitals hold 9.74 electrons, and dxy + dx²−y² − (dxz + dyz)/2 − dz² is −0.01, with z along the axis of Vzz. These counts move charge from anions to cations, so they compare only between sites with like neighbours, and to about 0.03 electron. A positive imbalance makes Vzz more positive, but uneven p orbitals, which aren't counted, often outweigh it.", "The gradient at Au1, Au2, Au3 and Au4 is less sure than the known error says. Those of linear gold(I) were 11 to 38% too small, and those of square-planar gold(III) up to 1.9 mm/s off, most of all where the measured one is near zero.", "At Ca, Zn1 and Sn, a coarser mesh of k-points may change the gradient by up to a quarter, or by 0.04 × 10²¹ V/m² where it is small.", "Where the asymmetry is near 1, Vzz's sign and axis say little."]}, "run_times": {"this_property": ["r²SCAN single point with electric field gradients (14 atoms, 800 k-points): 2.7 min on 4 vCPUs (Intel Xeon).", "r²SCAN single point with electric field gradients on a coarser k-mesh as a check (14 atoms, 320 k-points): 68 s on 4 vCPUs (Intel Xeon).", "r²SCAN single point (14 atoms, 320 k-points): 43 s on 16 vCPUs (AMD EPYC).", "Together these used 27 vCPU-minutes."]}}